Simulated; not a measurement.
{"material": "amorphous Y₄₉Hf₂₈Ta₂₃ oxide", "nominal_atomic_percent": {"Hf": 9.76, "O": 65.16, "Ta": 8.01, "Y": 17.07}, "how_its_cells_were_made": "The learned potential PET-MAD-S 1.6 cooled 6 melts of about 101 atoms (starting temperature 4400 to 4500 K) at 96 to 99 K/ps, with its pressure corrected to DFT's, to 45% of their starting temperature, and then to 300 K in a few ps. VASP, in r²SCAN+rVV10 without spin, then relaxed each glass's atoms and volume at 0 K. Springs kept the hot anions from pairing. So fast a quench leaves more disorder than a real glass has, and the composition may really crystallise or unmix.", "cell": "Number 5 of 6. One cell's values scatter about the glass's.", "atoms_in_the_cell": {"Hf": 9, "O": 66, "Ta": 9, "Y": 17}, "structure": {"method": "A learned potential's quench, last relaxed in r²SCAN+rVV10 by our DFT code.", "cubic_cell_side_angstrom": 10.992, "positions_angstrom": {"Hf": [[0.19, 10.04, 3.6], [1.49, 7.25, 9.66], [9.26, 4.08, 7.9], [6.7, 6.31, 2.88], [9.28, 3.84, 0.97], [6.46, 1.07, 6.68], [0.03, 7.1, 1.95], [2.93, 10.25, 9.07], [3.06, 5.05, 8.03]], "O": [[3.16, 1.2, 1.85], [4.2, 6.59, 7.28], [10.81, 7.31, 10.61], [2.78, 4.24, 2.62], [7.97, 2.42, 1.35], [0.93, 9.09, 8.86], [0.41, 8.07, 3.77], [5.3, 4.22, 6.11], [10.92, 2.7, 7.71], [7.79, 4.64, 6.58], [3.0, 8.45, 10.11], [6.06, 2.11, 10.37], [9.22, 10.41, 3.11], [10.04, 0.74, 10.56], [0.94, 9.06, 1.51], [9.83, 5.71, 1.23], [7.53, 10.64, 0.71], [4.01, 3.64, 0.21], [1.8, 0.35, 7.8], [7.39, 5.1, 1.06], [6.22, 2.15, 4.89], [4.84, 1.89, 7.64], [5.8, 4.28, 3.29], [2.38, 10.11, 3.5], [6.73, 8.2, 7.16], [0.27, 2.69, 4.92], [3.85, 0.82, 9.97], [5.33, 10.8, 5.77], [8.45, 5.57, 8.9], [1.87, 8.71, 6.26], [6.84, 7.85, 1.19], [8.59, 2.79, 4.79], [4.95, 4.42, 8.77], [2.46, 4.38, 6.28], [3.88, 9.54, 1.42], [6.5, 10.23, 3.16], [2.8, 6.73, 4.88], [10.33, 3.26, 2.58], [5.69, 1.53, 2.35], [0.22, 10.85, 5.44], [9.99, 10.87, 7.89], [7.97, 0.13, 5.59], [4.07, 9.35, 7.66], [1.91, 6.49, 1.41], [10.27, 8.29, 6.56], [1.13, 3.48, 0.46], [9.44, 8.42, 1.35], [8.15, 2.3, 7.72], [1.56, 10.94, 10.66], [8.31, 5.03, 3.78], [2.82, 5.72, 10.1], [3.02, 2.18, 4.6], [1.44, 6.32, 7.91], [10.27, 4.91, 6.16], [0.63, 0.55, 2.28], [6.97, 10.91, 8.38], [0.12, 5.61, 3.67], [4.72, 6.66, 2.21], [9.56, 3.31, 10.01], [6.19, 6.16, 4.84], [7.77, 7.94, 3.56], [4.59, 8.6, 4.72], [5.44, 9.54, 10.12], [2.6, 3.1, 8.76], [6.31, 7.17, 9.56], [8.49, 8.85, 9.65]], "Ta": [[6.84, 4.06, 5.01], [4.49, 2.6, 9.3], [3.66, 8.14, 6.27], [2.51, 4.65, 0.8], [2.22, 10.63, 1.45], [7.85, 9.29, 2.06], [10.02, 4.21, 4.34], [6.81, 9.04, 8.87], [0.25, 9.74, 7.12]], "Y": [[7.72, 1.22, 3.28], [1.92, 2.28, 6.51], [1.45, 2.45, 2.98], [0.63, 6.71, 5.69], [6.83, 9.16, 5.16], [10.48, 9.66, 10.65], [5.33, 0.19, 0.63], [3.84, 4.76, 4.56], [0.59, 1.97, 9.7], [4.4, 0.65, 3.95], [4.8, 7.65, 0.12], [3.09, 7.97, 3.07], [6.38, 5.92, 7.62], [8.16, 1.34, 9.86], [5.95, 3.43, 1.29], [8.42, 6.79, 10.71], [9.69, 1.37, 6.23]]}}, "density": {"method": "The volume that VASP's r²SCAN+rVV10 gave after the learned potential's quench.", "known_error": "It was 4% from the measured density (root mean square) in 45 oxide glasses and dense films.", "g_per_cm3": 7.25}, "thermal_conductivity": {"method": "Calculated by the harmonic theory of Allen and Feldman, in r²SCAN+rVV10 without spin, by our plane-wave PAW DFT code. That relaxed the cell's atoms again at its volume, to 0.003 eV/Å, and found its force constants by perturbation theory, at 500 eV and Γ. They were interpolated to 4×4×4 wavevectors, with the long-ranged forces of the Born charges. A mode's diffusivity sums its couplings to the others by the heat flux, and we gave that sum's delta function a Gaussian's standard deviation of 1 meV, which is four spacings of the lower half of the modes. The modes have Bose–Einstein statistics, and the structure is frozen at every temperature. Anharmonicity, the long free paths of sound waves, any electrons' heat and a film's interfaces are left out.", "known_error": "It usually reads low, and it failed its check on films. For about 55 bulk oxide glasses at room temperature, it gave a median 0.8 of the measured value, and 0.65 to 1.1 for eight in ten. About a quarter of those were measured as diffusivities, which we multiplied by our own heat capacities. For 19 oxide and nitride films the median was 0.8 too, but that range was 0.5 to 1.6, and it predicted the changes between one laboratory's films no better than assuming none. In–Zn and In–Ga–Zn oxides read 0.45 to 0.75, and no oxide of Hf or Zr could be checked. Other temperatures are nearly unchecked, and the cold values can be much lower still, as Si₃N₄'s was at 100 K.", "cautions": ["Some of these results are doubtful; see the notes after them."], "at_300_k_w_per_m_k": 0.82, "along_x_y_and_z_at_300_k_w_per_m_k": [0.782, 0.84, 0.838], "by_temperature_w_per_m_k": {"100 K": 0.416, "150 K": 0.572, "200 K": 0.684, "250 K": 0.764, "300 K": 0.82, "400 K": 0.889, "500 K": 0.927, "600 K": 0.949}, "notes_on_the_results": {"cautions": ["In this cell, the Bragg reflections are near or over our limit for a glass, so there may be some crystalline order.", "In this cell, some interpolated modes away from Γ are imaginary, and are left out."]}}, "dielectric_response": {"method": "Perturbation theory in r²SCAN+rVV10 by our DFT code, on a shifted 2×2×2 mesh, with the ions' part from the harmonic modes at Γ. One soft mode can dominate that part in a cell.", "known_error": "These weren't themselves checked against measurements. In 356 oxide cells both constants were a median 2% above those of a method in VASP, whose static constant erred by about 25% against measured oxides. That one was 1.6 to 1.8 times too high for five of nine films with much La or Zr, and only 0.4 to 0.6 of the four highest measured constants, those of Nb₂O₅, SrTa₂O₆, LaLuO₃ and a bismuth borate.", "electronic_dielectric_constant": 4.18, "static_dielectric_constant": 22.5, "mean_born_charges_e": {"Hf": 4.88, "O": -2.45, "Ta": 5.66, "Y": 3.91}}, "run_times": ["r²SCAN+rVV10 relaxation, perturbation theory with a field and Allen–Feldman sums in our DFT code (101 atoms): 663 s on 16 vCPUs (AMD EPYC)."]}